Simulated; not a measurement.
{"formula": "Ti1.167V3.833Se4", "space_group": "I4/m", "property": "random alloy", "of": {"alloy": "(Ti1-xVx)5Se4", "x": 0.767}, "method": {"name": "r²SCAN on a special quasirandom cell of 54 atoms, at 0 K and without the entropy of mixing", "program": "The DFT code, and icet 4.0 for the arrangement", "known_error": "We have no test on such alloys, and in our tests on eight alloys of two metals, the mixing energy missed the measured or fitted one by 17 meV per atom on average, and by 48 in Cu–Au."}, "notes": ["In our tests on metals, r²SCAN made strong magnets' moments 14% too large on average, and gave moments to many that have no magnetic order, which can also shift a mixing energy.", "Without a U, r²SCAN's gap in a compound with moments on an open d shell can be several times too narrow, or missing.", "The distances are means over each shared site's 9 or 12 nearest atoms.", "Ti is spread evenly over 2 kinds of site, though real atoms may prefer one.", "The formation energy is relative to bcc V, ω-Ti (lower in r²SCAN than its usual form) and trigonal Se."], "caution": "Some of these results are doubtful; see the notes after them.", "values": {"mixing_energy_meV_per_atom": 24.3, "interaction_parameter_eV_per_shared_site": 0.245, "formation_energy_eV_per_atom": -0.925, "net_spin_moment_μB_per_atom": null, "mean_sizes_of_spin_moments_in_atomic_spheres_μB": {"V": 1.79, "Ti": 0.59}, "density_g_per_cm3": 5.68, "volume_Å3_per_atom": 18.43, "volume_above_vegards_law_percent": 0.3, "mean_nearest_neighbour_distances_Å": {"Ti–Ti": 2.87, "Ti–V": 2.79, "Ti–Se": 2.64, "V–V": 2.78, "V–Se": 2.62}}, "structure": {"cell": {"a": 9.454, "c": 3.719}, "sites": [[{"Ti": 0.233, "V": 0.767}, "2a", 0, 0, 0], [{"Ti": 0.233, "V": 0.767}, "8h", 0.3164, 0.3915, 0], ["Se", "8h", 0.0686, 0.2683, 0]], "relaxed_in": "r²SCAN", "starting_structure": "one between the relaxed Ti5Se4 and V5Se4, both begun in the structure of Ti5Se4, which is a calculated one from the Materials Project"}, "ground_state": {"method": "r²SCAN", "program": "dft", "energy_above_hull_meV_per_atom": 74}, "notes_on_the_results": {"notes": ["Those differ slightly, which adds to the error of any difference between the runs, and can by itself fail a check.", "Among measured and predicted phases the hull is of VSe (P6_3/mmc), TiSe (P-6m2) and V, and lies 50 meV per atom below the end members in this structure, from which the mixing energy is taken.", "The mixing energy takes the end members on the cell's own k-points, and would be 24.4 meV per atom with them on their usual meshes. In our tests on small cells of metals, the k-points left errors of up to 4 meV per atom in the mixing energy.", "The cell's spins were started in the antiferromagnetic order that was found for V5Se4. No other start was tried, so a lower state may exist, and a real alloy's spins may be disordered. The mixing energy is taken from each end member's own lowest state, which for Ti5Se4 is antiferromagnetic.", "Of its spins, 2 of the 7 on Ti ended reversed.", "The cell's net moment of 0.02 μB per atom doesn't count as a value, since it depends on how this one arrangement shares the atoms between the two directions of spin.", "The structure is the supercell's average, in Ti5Se4's symmetry, and the atoms lie up to 0.22 Å from its sites. A learned potential took the relaxation's first steps, and DFT finished it."]}, "run_times": {"this_property": ["r²SCAN single point, 10 runs (9 atoms): from 8 s (192 k-points, light settings) to 92 s (192 k-points, spin-polarised, light settings) on 4 vCPUs (AMD EPYC), summing to 4.2 min.", "r²SCAN single point, 8 runs (spin-polarised): from 10 s (18 atoms, 96 k-points, light settings) to 87 s (18 atoms, 324 k-points) on 16 vCPUs (AMD EPYC), summing to 3.8 min.", "r²SCAN relaxation, 4 runs: from 10 s (9 atoms, 324 k-points, 6 steps) to 1.8 min (18 atoms, 140 k-points, spin-polarised, 8 steps) on 16 vCPUs (AMD EPYC), summing to 2.5 min.", "r²SCAN single point with band energies (18 atoms, 324 k-points, bands at 370 k-points, spin-polarised): 2.4 min on 16 vCPUs (AMD EPYC).", "The learned potential PET-OMat, first guess at the structure, which DFT may not use (9 atoms): 6 s on 4 vCPUs (AMD EPYC).", "r²SCAN single point, 4 runs (9 atoms, spin-polarised): from 32 s (81 k-points) to 4.2 min (320 k-points, light settings) on 4 vCPUs (Intel Xeon), summing to 7.8 min.", "r²SCAN relaxation, 14 runs (spin-polarised): from 6 s (18 atoms, 112 k-points, 2 steps) to 6.8 min (54 atoms, 48 k-points, 6 steps) on 16 vCPUs, summing to 12 min.", "r²SCAN single point, 11 runs (9 atoms, light settings): from 9 s (180 k-points) to 42 s (192 k-points, spin-polarised) on 4 vCPUs (Intel Xeon), summing to 3.9 min.", "r²SCAN single point, 23 runs (spin-polarised): from 4 s (18 atoms, 90 k-points, light settings) to 3.6 min (54 atoms, 96 k-points) on 16 vCPUs, summing to 11 min.", "r²SCAN single point with band energies, 6 runs (spin-polarised): from 23 s (18 atoms, 324 k-points, bands at 30 k-points) to 20 min (54 atoms, 96 k-points, bands at 44 k-points) on 16 vCPUs, summing to 39 min.", "The learned potential PET-OMat, relaxations of the shaken end members, with the choice of their supercell (54 atoms): 34 s on 4 vCPUs (AMD EPYC).", "icet and the learned potential PET-OMat, search for a special quasirandom structure, and its relaxation to start DFT from (54 atoms): 44 s on 4 vCPUs (AMD EPYC).", "r²SCAN relaxation, unconverged, 2 runs (54 atoms, 48 k-points, spin-polarised, 6 steps): 15 to 23 min each on 16 vCPUs.", "Together these used 30 vCPU-hours.", "Its runs, timed or not, include those on its pure end members."]}}